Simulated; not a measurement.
{"material": "Nb₄N₅ on ZnO(000-1)", "family": "contacts to zinc oxide and gallium oxide", "design": {"semiconductor": "ZnO", "face": "(000-1)", "contact": "Nb4N5"}, "name": "Nb₄N₅ on ZnO(000-1)", "semiconductor": "ZnO", "semiconductor_face": "(000-1)", "contact": "Nb4N5", "contact_structure": "relaxed from COD 1539323", "contact_space_group": "I4/m", "spin": "none, so any magnetic order is left out", "terminating_element": null, "segregated_element": null, "method": "Periodic cells of alternating semiconductor and contact, each with two interfaces and its own orientation of the contact, which takes the strain. The learned potential PET-MAD chose each cell's endings and arrangement. Our DFT code then relaxed all but the semiconductor's middle in r²SCAN (PAW, 480 eV). A barrier joins r²SCAN's Fermi level to the bulk's HSE06 band edges through the electrostatic potential in that middle, with spin–orbit coupling in the valence edge. It is the named face's, and the interface energy is the mean of that face's and the opposite one's. The interface energy is against the bulk semiconductor and the strained contact, whose strain energy is the learned potential's, at the chemical potentials given, which are in the middle of any range that is left free, and against the pure element for any added atoms. That with no reservoir has each cell at the potentials that favour it least, of those that the two crystals allow. A relaxation has settled once its forces are under 0.12 eV/Å and the next step promises under 0.03 eV, or once they are under 0.35 eV/Å and two steps have gained under 0.03 eV.", "check_against_measurements": {"summary": "This method failed its comparison with measurements on such contacts. Against published electron barriers of 28 contacts on ZnO and β-Ga₂O₃, it was 0.57 eV off (root mean square), and 0.28 eV too low on average. The difference between two contacts was 0.75 eV off, which is worse than the 0.25 eV of predicting none, as it makes barriers vary with the metal far more than measured ones do. Compounds and interface energies are unchecked. That comparison came before the search was made to favour stoichiometric faces, and a rerun of most of its cases was still worse than predicting none. The calculated gaps of ZnO and β-Ga₂O₃ are only 2.50 and 4.19 eV, against a measured 3.35 (as quoted in Allen's thesis, University of Canterbury, 2008) and 4.88 (as quoted by Mock et al., Physical Review B 96, 245205, 2017), so hole barriers are probably too low. So these values are this method's, and aren't known to be a real contact's.", "properties": {}}, "notes": ["on this polar face the barrier is rough, as the potential's slope in the semiconductor's middle is followed in a straight line to the face", "every interface is clean and at 0 K; the search lets the outer 3 to 4 Å of each crystal mix, which for a reactive metal can take up most or all of the contact, as that may be only 11 Å thick", "the search is short and can miss the lowest arrangement, and the barriers have no image lowering or band bending", "the k-mesh is shifted to leave out the zone's centre, so states at a band's very edge aren't sampled; a negative barrier means that the Fermi level lies in the band, and its size is rough", "VASP supplied the band edges' small steps from the k-mesh to the true extrema, and the spin–orbit shift", "in choosing the cells, any more or less O than a stoichiometric face has was priced at whichever end of the semiconductor's range of chemical potentials favours it least", "the search could add or remove outer atoms, so the element that meets the contact needn't be the one that usually ends this face"], "caution": "Some of these results are doubtful; see the notes after them.", "electron_barrier_eV": 0.23, "hole_barrier_eV": 2.27, "hse06_band_gap_eV": 2.5, "interface_energy_J_per_m2": -1.29, "interface_energy_with_no_reservoir_J_per_m2": 1.42, "values_are": "means over the cells", "cells_without_a_result": 0, "barrier_standard_error_eV": 0.27, "barrier_standard_error_is": "from the 0.27 eV by which such a contact's cells usually scatter", "chemical_potentials_against_the_elements_eV": {"Zn": -1.64, "O": -1.64, "Nb": -1.39, "N": -1.11}, "cells": [{"contact_face": "(211)", "contact_strains_percent": [6.5, 5.2], "area_angstrom2": 45.4, "formula": "N25Nb24O45Zn39", "electron_barrier_eV": 0.23, "hole_barrier_eV": 2.27, "interface_energy_J_per_m2": -1.29, "rough_electron_barrier_at_the_opposite_face_eV": -0.43, "k_mesh": [6, 4, 1], "largest_force_eV_per_angstrom": 0.128, "relaxation_settled": true, "thickest_mixed_layer_angstrom": 0.0, "contact_atoms": 49, "contact_atoms_over_3.6_angstrom_from_the_semiconductors": 25, "structure_from_the_learned_potential": {"lattice_angstrom": [[4.858, 2.805, 0.0], [-6.478, 5.61, 0.0], [1.701, 0.505, 35.211]], "species": ["Nb", "Nb", "Nb", "Nb", "N", "N", "N", "N", "N", "Nb", "Nb", "Nb", "Nb", "Nb", "O", "O", "O", "O", "O", "Zn", "Zn", "Zn", "Zn", "Zn", "O", "O", "O", "O", "O", "Zn", "Zn", "Zn", "Zn", "Zn", "O", "O", "O", "O", "O", "Zn", "Zn", "Zn", "Zn", "Zn", "O", "O", "O", "O", "O", "Zn", "Zn", "Zn", "Zn", "Zn", "O", "O", "O", "O", "O", "Zn", "Zn", "Zn", "Zn", "Zn", "O", "O", "O", "O", "O", "Zn", "Zn", "Zn", "Zn", "Zn", "O", "O", "O", "O", "O", "Zn", "Zn", "Zn", "Zn", "Zn", "O", "O", "O", "O", "O", "Zn", "Zn", "Zn", "Zn", "O", "O", "O", "O", "O", "Nb", "Nb", "Nb", "N", "N", "N", "N", "N", "Nb", "Nb", "Nb", "Nb", "N", "N", "N", "N", "N", "Nb", "Nb", "Nb", "Nb", "N", "N", "N", "N", "N", "Nb", "Nb", "Nb", "Nb", "N", "N", "N", "N", "N"], "cartesian_positions_angstrom": [[-1.631, 6.632, -13.504], [-3.288, 3.809, -13.473], [0.077, 3.721, -13.467], [3.257, 3.685, -13.432], [1.668, 2.732, -12.36], [-1.635, 2.785, -12.319], [-3.246, 5.654, -12.336], [-0.042, 5.613, -12.314], [-6.421, 5.645, -12.295], [-4.846, 4.712, -11.249], [-3.219, 7.465, -11.242], [0.066, 1.926, -11.239], [-1.63, 4.647, -11.218], [1.585, 4.637, -11.208], [3.252, 3.76, -10.125], [-1.591, 6.537, -10.114], [-3.249, 3.776, -10.098], [-4.863, 6.546, -10.092], [0.012, 3.717, -10.052], [3.24, 3.748, -8.12], [-1.617, 6.552, -8.107], [-3.239, 3.749, -8.095], [-4.858, 6.552, -8.092], [0.0, 3.745, -8.054], [0.001, 5.621, -7.517], [1.63, 2.81, -7.516], [-3.234, 5.62, -7.523], [-1.625, 2.807, -7.517], [4.858, 2.812, -7.527], [-3.237, 5.614, -5.514], [-1.622, 2.805, -5.509], [-0.001, 5.616, -5.508], [-0.001, 0.003, -5.519], [1.624, 2.806, -5.508], [1.619, 0.936, -4.925], [-3.238, 3.746, -4.924], [-1.62, 6.55, -4.924], [3.241, 3.743, -4.921], [0.001, 3.743, -4.927], [1.619, 0.935, -2.929], [-3.239, 3.74, -2.929], [-1.619, 6.545, -2.929], [3.239, 3.74, -2.929], [0.0, 3.74, -2.929], [-3.239, 5.61, -2.296], [-1.619, 2.805, -2.296], [0.0, 5.61, -2.296], [0.0, 0.0, -2.296], [1.619, 2.805, -2.296], [-3.239, 5.61, -0.316], [-1.619, 2.805, -0.316], [0.0, 5.61, -0.316], [0.0, 0.0, -0.316], [1.619, 2.805, -0.316], [1.619, 0.935, 0.316], [-3.239, 3.74, 0.316], [-1.619, 6.545, 0.316], [3.239, 3.74, 0.316], [0.0, 3.74, 0.316], [1.619, 0.935, 2.296], [-3.239, 3.74, 2.296], [-1.619, 6.545, 2.296], [3.239, 3.74, 2.296], [0.0, 3.74, 2.296], [-3.239, 5.61, 2.929], [-1.619, 2.805, 2.929], [0.0, 5.61, 2.929], [0.0, 0.0, 2.929], [1.619, 2.805, 2.929], [-3.238, 5.598, 4.896], [-1.619, 2.801, 4.908], [-0.0, 5.607, 4.912], [-0.012, -0.009, 4.902], [1.624, 2.81, 4.889], [1.615, 0.939, 5.522], [-3.231, 3.74, 5.54], [-1.634, 6.544, 5.53], [3.234, 3.734, 5.571], [0.009, 3.723, 5.531], [1.612, 0.966, 7.457], [0.026, 3.792, 7.502], [-1.578, 6.473, 7.505], [3.225, 3.728, 7.53], [-3.294, 3.711, 7.522], [-0.0, 5.595, 8.096], [-1.598, 8.387, 8.112], [-1.605, 2.816, 8.126], [-3.277, 5.621, 8.162], [1.618, 2.79, 8.25], [-1.479, 2.888, 10.019], [-6.318, 5.538, 10.008], [-3.392, 5.648, 10.053], [1.459, 2.804, 10.187], [-0.057, 1.719, 10.807], [-3.07, 7.479, 10.883], [-1.914, 4.64, 10.984], [1.992, 4.555, 11.014], [-4.789, 4.446, 11.055], [-1.381, 6.363, 12.303], [-3.221, 3.667, 12.361], [3.247, 3.606, 12.357], [-1.766, 8.109, 13.232], [-3.073, 5.435, 13.315], [0.117, 5.434, 13.334], [-1.522, 2.619, 13.349], [1.813, 2.644, 13.394], [-1.449, 4.492, 14.474], [1.68, 4.521, 14.557], [-3.186, 7.101, 14.555], [0.31, 1.782, 14.611], [3.446, 3.598, 15.655], [0.096, 3.464, 15.749], [-4.773, 6.294, 15.714], [-3.037, 3.505, 15.783], [-1.548, 6.256, 15.77], [-1.471, 8.235, 16.817], [0.169, 5.334, 16.887], [-3.227, 5.357, 16.912], [-1.573, 2.421, 17.048], [-1.477, 4.435, 18.059], [-4.851, 4.363, 18.078], [1.704, 4.361, 18.112], [-3.045, 7.184, 18.13], [0.077, 1.507, 18.166], [0.166, 3.473, 19.167], [-4.637, 6.152, 19.26], [3.224, 3.438, 19.264], [-1.651, 6.093, 19.39], [-1.415, 8.087, 20.427], [1.61, 2.466, 20.442], [-3.149, 5.247, 20.482], [-1.45, 2.336, 20.54], [0.014, 5.156, 20.542]]}, "structure_relaxed_in_r2scan": {"lattice_angstrom": [[4.858, 2.805, 0.0], [-6.478, 5.61, 0.0], [1.666, 0.693, 35.336]], "species": ["Nb", "Nb", "Nb", "Nb", "N", "N", "N", "N", "N", "Nb", "Nb", "Nb", "Nb", "Nb", "O", "O", "O", "O", "O", "Zn", "Zn", "Zn", "Zn", "Zn", "O", "O", "O", "O", "O", "Zn", "Zn", "Zn", "Zn", "Zn", "O", "O", "O", "O", "O", "Zn", "Zn", "Zn", "Zn", "Zn", "O", "O", "O", "O", "O", "Zn", "Zn", "Zn", "Zn", "Zn", "O", "O", "O", "O", "O", "Zn", "Zn", "Zn", "Zn", "Zn", "O", "O", "O", "O", "O", "Zn", "Zn", "Zn", "Zn", "Zn", "O", "O", "O", "O", "O", "Zn", "Zn", "Zn", "Zn", "Zn", "O", "O", "O", "O", "O", "Zn", "Zn", "Zn", "Zn", "O", "O", "O", "O", "O", "Nb", "Nb", "Nb", "N", "N", "N", "N", "N", "Nb", "Nb", "Nb", "Nb", "N", "N", "N", "N", "N", "Nb", "Nb", "Nb", "Nb", "N", "N", "N", "N", "N", "Nb", "Nb", "Nb", "Nb", "N", "N", "N", "N", "N"], "cartesian_positions_angstrom": [[-1.592, 6.485, -13.483], [-3.228, 3.854, -13.555], [0.107, 3.743, -13.563], [3.199, 3.655, -13.523], [1.635, 2.612, -12.56], [-1.63, 2.692, -12.331], [-3.232, 5.702, -12.344], [0.079, 5.621, -12.263], [-6.496, 5.581, -12.235], [-4.789, 4.744, -11.334], [-3.372, 7.518, -11.251], [0.147, 1.974, -11.27], [-1.628, 4.604, -11.315], [1.605, 4.457, -11.234], [3.27, 3.727, -10.099], [-1.624, 6.551, -10.187], [-3.255, 3.737, -10.152], [-4.872, 6.561, -10.052], [0.007, 3.679, -10.033], [3.249, 3.739, -8.106], [-1.615, 6.543, -8.212], [-3.24, 3.74, -8.164], [-4.858, 6.536, -8.052], [-0.007, 3.742, -8.043], [-0.003, 5.628, -7.53], [1.627, 2.806, -7.497], [-3.218, 5.605, -7.532], [-1.637, 2.801, -7.508], [4.855, 2.784, -7.514], [-3.227, 5.605, -5.54], [-1.628, 2.804, -5.516], [-0.003, 5.62, -5.538], [-0.0, -0.013, -5.524], [1.623, 2.804, -5.503], [1.624, 0.926, -4.921], [-3.243, 3.741, -4.914], [-1.62, 6.539, -4.91], [3.246, 3.739, -4.912], [-0.002, 3.745, -4.921], [1.619, 0.935, -2.929], [-3.239, 3.74, -2.929], [-1.619, 6.545, -2.929], [3.239, 3.74, -2.929], [0.0, 3.74, -2.929], [-3.239, 5.61, -2.296], [-1.619, 2.805, -2.296], [0.0, 5.61, -2.296], [0.0, 0.0, -2.296], [1.619, 2.805, -2.296], [-3.239, 5.61, -0.316], [-1.619, 2.805, -0.316], [0.0, 5.61, -0.316], [0.0, 0.0, -0.316], [1.619, 2.805, -0.316], [1.619, 0.935, 0.316], [-3.239, 3.74, 0.316], [-1.619, 6.545, 0.316], [3.239, 3.74, 0.316], [0.0, 3.74, 0.316], [1.619, 0.935, 2.296], [-3.239, 3.74, 2.296], [-1.619, 6.545, 2.296], [3.239, 3.74, 2.296], [0.0, 3.74, 2.296], [-3.239, 5.61, 2.929], [-1.619, 2.805, 2.929], [0.0, 5.61, 2.929], [0.0, 0.0, 2.929], [1.619, 2.805, 2.929], [-3.236, 5.61, 4.9], [-1.617, 2.807, 4.914], [0.001, 5.616, 4.918], [-0.013, 0.003, 4.905], [1.628, 2.82, 4.892], [1.614, 0.947, 5.517], [-3.23, 3.751, 5.529], [-1.63, 6.555, 5.526], [3.235, 3.741, 5.577], [0.012, 3.731, 5.524], [1.602, 0.981, 7.459], [0.027, 3.802, 7.504], [-1.572, 6.505, 7.512], [3.226, 3.74, 7.552], [-3.286, 3.732, 7.521], [0.006, 5.612, 8.076], [-1.599, 8.408, 8.132], [-1.605, 2.833, 8.109], [-3.272, 5.644, 8.135], [1.618, 2.797, 8.25], [-1.526, 2.929, 10.018], [-6.292, 5.598, 10.043], [-3.362, 5.73, 10.028], [1.387, 2.862, 10.193], [-0.075, 1.784, 10.805], [-2.939, 7.443, 10.964], [-1.96, 4.633, 10.959], [2.037, 4.492, 10.95], [-4.779, 4.602, 11.044], [-1.476, 6.494, 12.354], [-3.312, 3.915, 12.368], [3.235, 3.768, 12.415], [-1.745, 8.36, 13.307], [-3.181, 5.528, 13.404], [0.099, 5.544, 13.352], [-1.633, 2.762, 13.356], [1.854, 2.787, 13.446], [-1.436, 4.639, 14.449], [1.611, 4.64, 14.61], [-3.069, 7.192, 14.541], [0.376, 1.886, 14.68], [3.433, 3.799, 15.683], [0.034, 3.624, 15.778], [-4.727, 6.447, 15.806], [-3.106, 3.639, 15.83], [-1.573, 6.382, 15.836], [-1.465, 8.527, 16.932], [0.068, 5.487, 16.836], [-3.276, 5.484, 17.071], [-1.698, 2.528, 17.132], [-1.528, 4.616, 18.127], [-4.878, 4.522, 18.167], [1.587, 4.484, 18.126], [-3.017, 7.334, 18.221], [0.071, 1.641, 18.223], [0.076, 3.493, 19.168], [-4.49, 6.266, 19.479], [3.095, 3.554, 19.273], [-1.447, 6.434, 19.533], [-1.442, 8.271, 20.511], [1.517, 2.611, 20.512], [-3.144, 5.436, 20.606], [-1.466, 2.514, 20.575], [0.094, 5.3, 20.593]]}}], "notes_on_the_results": {"notes": ["in cell 1 the two interfaces together hold much more O than the semiconductor's formula gives, as the search could add and remove atoms; a real contact with less O to draw on could have another barrier", "at electron barriers under 0.37 eV the Fermi level is inside r²SCAN's own conduction band, whose electrons may hold the barrier up", "a negative interface energy may mean that the two crystals gain by reacting, or may come from where a free chemical potential was put in its range. The barrier is that of the arrangements found, and another search could give a different one", "the search could add or remove atoms at the chemical potentials given, as if from a reservoir, and the interface energy includes what that gained; had the two crystals been their only source, with pure elements left over, the same cells would give 1.42 J/m², or less if those elements reacted in turn"]}, "run_times": ["structure search with the learned potential PET-MAD, 2 runs (126 to 133 atoms): 467 to 737 s each on 16 vCPUs (AMD EPYC).", "r²SCAN relaxation in our DFT code (133 atoms): 1,159 s on 16 vCPUs (Intel Xeon).", "r²SCAN single point in our DFT code (133 atoms): 533 s on 16 vCPUs (Intel Xeon)."]}